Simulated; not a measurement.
{"formula": "C14H14CoN2O8", "space_group": "P-1", "property": "electric field gradients and quadrupole couplings", "method": {"name": "r²SCAN+rVV10", "program": "dft", "known_error": "In our tests on 74 crystals, none a known magnet or with a U, 83 quadrupole couplings lay typically 10% from the measured ones, but small ones can be far off, and in four salts with nearly degenerate d orbitals Fe's Mössbauer splittings were mostly 1.6 to 3 times too large."}, "notes": ["The gradients are for atoms at rest. Vzz is the tensor's principal value of largest size. A coupling is the size of eQVzz/h, for the isotope's tabulated quadrupole moment Q (Stone, IAEA, INDC(NDS)-0833, 2021). A site's number counts its element's sites in the structure's order.", "The gradients are those of the magnetic state, whose order, uneven filling of the orbitals or slight distortion can give a site a gradient or an asymmetry that the structure's symmetry forbids. Where it makes a site's atoms differ, the largest is given. An NQR line leaves out the hyperfine field of that order, which would split it.", "Our tests had no ²H, and no ¹⁴N in a molecule. Where water or a CH₃, NH₃ or NH₄ group turns, a measured coupling is an average, and can be far smaller.", "The remaining notes are on the crystal's structure and ground state.", "Without a U, the gap in r²SCAN+rVV10 of a compound with moments on an open d shell can be several times too narrow.", "r²SCAN+rVV10 can choose the wrong magnetic order, or give one to a crystal that really has none."], "caution": "Some of these results are doubtful; see the notes after them.", "values": {"sites": {"N": {"Vzz_1e21_V_per_m2": 4.81, "asymmetry": 0.29, "isotope": "14N", "quadrupole_coupling_size_MHz": 2.38, "highest_NQR_line_MHz": 1.96}, "H1": {"Vzz_1e21_V_per_m2": 2.79, "asymmetry": 0.08, "isotope": "2H", "quadrupole_coupling_size_MHz": 0.193, "highest_NQR_line_MHz": 0.149}, "H2": {"Vzz_1e21_V_per_m2": 2.8, "asymmetry": 0.04, "isotope": "2H", "quadrupole_coupling_size_MHz": 0.193, "highest_NQR_line_MHz": 0.147}, "H3": {"Vzz_1e21_V_per_m2": 2.73, "asymmetry": 0.09, "isotope": "2H", "quadrupole_coupling_size_MHz": 0.188, "highest_NQR_line_MHz": 0.145}, "H4": {"Vzz_1e21_V_per_m2": 2.83, "asymmetry": 0.12, "isotope": "2H", "quadrupole_coupling_size_MHz": 0.196, "highest_NQR_line_MHz": 0.152}, "H5": {"Vzz_1e21_V_per_m2": 2.69, "asymmetry": 0.08, "isotope": "2H", "quadrupole_coupling_size_MHz": 0.186, "highest_NQR_line_MHz": 0.143}, "H6": {"Vzz_1e21_V_per_m2": 2.57, "asymmetry": 0.1, "isotope": "2H", "quadrupole_coupling_size_MHz": 0.177, "highest_NQR_line_MHz": 0.138}, "H7": {"Vzz_1e21_V_per_m2": 3.32, "asymmetry": 0.11, "isotope": "2H", "quadrupole_coupling_size_MHz": 0.23, "highest_NQR_line_MHz": 0.178}, "Co": {"Vzz_1e21_V_per_m2": -13.0, "asymmetry": 0.65, "Vzz_axis": "at 85° to its shortest bond (to O)", "isotope": "59Co", "quadrupole_coupling_size_MHz": 132, "highest_NQR_line_MHz": 27.0}, "C1": {"Vzz_1e21_V_per_m2": 2.86, "asymmetry": 0.32}, "C2": {"Vzz_1e21_V_per_m2": 3.59, "asymmetry": 0.35}, "C3": {"Vzz_1e21_V_per_m2": 3.21, "asymmetry": 0.43}, "C4": {"Vzz_1e21_V_per_m2": -3.28, "asymmetry": 0.32}, "C5": {"Vzz_1e21_V_per_m2": 3.03, "asymmetry": 0.24}, "C6": {"Vzz_1e21_V_per_m2": 2.92, "asymmetry": 0.21}, "C7": {"Vzz_1e21_V_per_m2": -3.27, "asymmetry": 0.31}, "O1": {"Vzz_1e21_V_per_m2": -11.5, "asymmetry": 0.78, "isotope": "17O", "quadrupole_coupling_size_MHz": 7.1, "highest_NQR_line_MHz": 1.95}, "O2": {"Vzz_1e21_V_per_m2": 26.0, "asymmetry": 0.44, "isotope": "17O", "quadrupole_coupling_size_MHz": 16.1, "highest_NQR_line_MHz": 4.66}, "O3": {"Vzz_1e21_V_per_m2": -12.3, "asymmetry": 0.58, "isotope": "17O", "quadrupole_coupling_size_MHz": 7.62, "highest_NQR_line_MHz": 2.16}, "O4": {"Vzz_1e21_V_per_m2": -11.3, "asymmetry": 0.87, "isotope": "17O", "quadrupole_coupling_size_MHz": 6.99, "highest_NQR_line_MHz": 1.89}}}, "structure": {"cell": {"a": 5.237, "b": 6.962, "c": 9.707, "alpha": 88.4, "beta": 83.15, "gamma": 75.44}, "sites": [["N", "2i", 0.1347, 0.3206, 0.8308], ["H", "2i", 0.2468, 0.5357, 0.0933], ["H", "2i", 0.2788, 0.0094, 0.4349], ["H", "2i", 0.3565, 0.3908, 0.3224], ["H", "2i", 0.3803, 0.8152, 0.8454], ["H", "2i", 0.446, 0.3125, 0.5113], ["H", "2i", 0.5177, 0.1861, 0.7498], ["H", "2i", 0.4761, 0.197, 0.0152], ["Co", "1a", 0, 0, 0], ["C", "2i", 0.0316, 0.4681, 0.5699], ["C", "2i", 0.0552, 0.9374, 0.691], ["C", "2i", 0.0677, 0.0183, 0.4405], ["C", "2i", 0.1058, 0.5592, 0.1856], ["C", "2i", 0.1599, 0.4845, 0.3143], ["C", "2i", 0.2843, 0.3548, 0.5942], ["C", "2i", 0.3318, 0.2823, 0.7244], ["O", "2i", 0.1033, 0.0117, 0.1988], ["O", "2i", 0.1749, 0.2317, 0.9515], ["O", "2i", 0.3009, 0.8609, 0.6857], ["O", "2i", 0.3609, 0.7941, 0.9475]], "relaxed_in": "r²SCAN+rVV10", "starting_structure": "a measured one from the Crystallography Open Database"}, "ground_state": {"method": "r²SCAN+rVV10", "program": "dft", "energy_above_hull_meV_per_atom": 268, "magnetic_order": "antiferromagnetic"}, "notes_on_the_results": {"notes": ["By Löwdin's projections, Co's d orbitals hold 7.25 electrons, and dxy + dx²−y² − (dxz + dyz)/2 − dz² is −0.49, with z along the axis of Vzz. These counts move charge from anions to cations, so they compare only between sites with like neighbours, and to about 0.03 electron. A positive imbalance makes Vzz more positive, but uneven p orbitals, which aren't counted, often outweigh it.", "Where the asymmetry is near 1, Vzz's sign and axis say little.", "The remaining notes are on the crystal's structure and ground state.", "Its volume ends 6% smaller than in the measured structure from which it began. The calculation leaves out thermal and zero-point expansion."]}, "run_times": {"this_property": ["r²SCAN+rVV10 single point with electric field gradients (78 atoms, 72 k-points, spin-polarised): 2.3 min on 16 vCPUs (AMD EPYC).", "r²SCAN+rVV10 single point (78 atoms, 72 k-points, spin-polarised): 3.7 min on 16 vCPUs (AMD EPYC).", "Together these used 96 vCPU-minutes."]}}